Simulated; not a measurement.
{"formula": "In5Bi3", "space_group": "Cmmm", "property": "Bader charges", "method": {"name": "r²SCAN+rVV10, with Bader's analysis of the density", "program": "our DFT code", "known_error": "In our tests on over 100 crystals, our DFT code's and VASP's mean charges of an element differed by 0.01 e in the median, and by about 0.3 e at most, in perchlorates, where our DFT code's match a calculation with all the electrons."}, "notes": ["Sites are numbered by element in the order of the structure's list, and are given only where an element's atoms differ by 0.05 e or more.", "A Bader charge is not an oxidation state: in a salt it's usually smaller, and in an alloy it also counts how the atoms share the space.", "Our own script averages the atoms' charges, and gives any maximum of the density on a bond between two like atoms of a non-metal or metalloid to those atoms.", "Electrons between the atoms, as in an electride, count as an atom's unless the density has a maximum there.", "The values leave out spin–orbit coupling."], "caution": "The crystal's structure or ground state is in some doubt; see the notes after the results.", "structure": {"cell": {"a": 11.429, "b": 11.578, "c": 3.424}, "sites": [["In", "2a", 0, 0, 0], ["In", "4e", 0.25, 0.25, 0], ["In", "4j", 0, 0.2491, 0.5], ["Bi", "2b", 0.5, 0, 0], ["Bi", "4h", 0.2469, 0, 0.5]], "relaxed_in": "r²SCAN+rVV10", "starting_structure": "a calculated one from the Alexandria database"}, "values": {"mean_charges_e": {"In": 0.09, "Bi": -0.14}, "charges_of_unlike_sites_e": {"Bi1": -0.1, "Bi2": -0.17}, "mean_basin_volumes_Å3": {"In": 26.7, "Bi": 31.0}}, "ground_state": {"method": "r²SCAN+rVV10", "program": "our DFT code", "energy_above_hull_meV_per_atom": 109, "magnetic_order": "none"}, "notes_on_the_results": {"notes": ["The remaining notes are on the crystal's structure and ground state.", "Another structure of this formula, one from the Materials Project in space group I4/mcm, lies 54 meV per atom below the crystal."]}, "run_times": {"this_property": ["Our DFT code, r²SCAN+rVV10 single point with Bader charges (8 atoms, 360 k-points): 55 s on 4 vCPUs (Intel Xeon)."]}}